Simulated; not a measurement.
{"formula": "PbNi3(P2O7)2", "space_group": "P2_1/c", "property": "effective masses", "method": {"name": "r²SCAN+U without spin–orbit coupling or phonons, as the bare bands' conductivity masses, averaged over each edge's carriers at 300 K", "program": "The DFT code and BoltzTraP2 26.3.1"}, "notes": ["A carrier's mass is the harmonic mean over directions.", "The distance to the next band is the least at one k-point, among the states within 0.1 eV of the edge.", "Spin–orbit coupling on its heavy atoms can change the masses markedly.", "The moments are held in their order, which a real crystal may have lost at 300 K. Another order, even of nearly the same energy, can halve or double a heavy mass.", "Values are capped at 50 mₑ. A heavier mass is only rough, and the interpolation's noise can make it far too light.", "These masses can depend strongly on the U, and with the same U two codes differed by a quarter in one of our tests. Real carriers in such a crystal may hop as small polarons, which are left out.", "Coordinates of k are in the reciprocal axes of the conventional cell.", "The remaining notes are on the crystal's structure and ground state.", "In our tests on oxides of divalent Mn or Ni, the gap in r²SCAN with a U was mostly too narrow, by up to 1.8 eV.", "r²SCAN+U can choose the wrong magnetic order, or give one to a crystal that really has none."], "caution": "Some of these results are doubtful; see the notes after them.", "values": {"electron_mass_mₑ": 40, "electron_masses_by_direction_mₑ": {"along b": 25, "along a": 40, "normal to the ab plane": "over 50"}, "electron_density_of_states_mass_mₑ": 13, "effective_density_of_conduction_states_at_300_K_per_cm3": 1.2e+21, "conduction_bottom_at": "zone-boundary point k = (0.5, 0, −0.5)", "distance_to_the_next_conduction_band_of_its_spin_eV": 0.0, "hole_mass_mₑ": 13, "hole_masses_by_direction_mₑ": {"at 3° from c": 6.6, "along b": 14, "at 3° from the normal to the bc plane": "over 50"}, "hole_density_of_states_mass_mₑ": 11, "effective_density_of_valence_states_at_300_K_per_cm3": 9e+20, "valence_top_at": "Γ", "distance_to_the_next_valence_band_of_its_spin_eV": 0.07}, "structure": {"cell": {"a": 7.443, "b": 7.697, "c": 9.482, "beta": 112.26}, "sites": [["Pb", "2a", 0, 0, 0], ["Ni", "2b", 0.5, 0, 0], ["Ni", "4e", 0.3169, 0.1257, 0.4744], ["P", "4e", 0.1038, 0.0582, 0.7001], ["P", "4e", 0.3892, 0.7032, 0.1942], ["O", "4e", 0.1011, 0.5227, 0.8101], ["O", "4e", 0.1269, 0.1776, 0.5814], ["O", "4e", 0.1815, 0.6297, 0.178], ["O", "4e", 0.2333, 0.1187, 0.8631], ["O", "4e", 0.3478, 0.624, 0.6121], ["O", "4e", 0.4736, 0.5745, 0.1135], ["O", "4e", 0.5016, 0.2101, 0.1338]], "relaxed_in": "r²SCAN+U (U = 2.4 eV on Ni)", "starting_structure": "a calculated one from the Materials Project"}, "ground_state": {"method": "r²SCAN+U", "program": "dft", "energy_above_hull_meV_per_atom": 0, "magnetic_order": "antiferromagnetic"}, "notes_on_the_results": {"notes": ["Electrons, whose edge lies at the zone-boundary point k = (0.5, 0, −0.5): 25.1 mₑ along b, 40.3 along a and 90 normal to the ab plane, with a harmonic mean of 39.6. Their density-of-states mass, with all bands and valleys, is 12.9 mₑ. At the edge's own wavevector, the next band of its spin lies 0.06 eV higher. Among the states within 0.1 eV of the edge, that vertical distance falls to zero.", "Holes, whose edge lies at Γ: 6.56 mₑ at 3° from c, 13.9 along b and 81 at 3° from the normal to the bc plane, with a harmonic mean of 12.7. Their density-of-states mass, with all bands and valleys, is 10.8 mₑ. At the edge's own wavevector, the next band of its spin lies 0.17 eV lower. Among the states within 0.1 eV of the edge, that vertical distance falls to about 0.07 eV.", "HSE06 puts the valence top at zone-boundary point k = (0, 0.5, 0.5), so the holes' masses may differ from these."], "on_the_method": {"known_error": "We have no test on magnets or on bands as narrow as its electrons' and holes', whose masses depend strongly on the functional and the U, and whose real carriers often hop as small polarons."}}, "run_times": {"this_property": ["r²SCAN+U single point with band energies, 7 runs (44 atoms, 80 k-points, spin-polarised): from 1.8 min (bands at 61 k-points) to 4.0 min (bands at 160 k-points) on 16 vCPUs (AMD EPYC), summing to 20 min.", "BoltzTraP2, band interpolation and Boltzmann transport (44 atoms, 26 bands, 322 irreducible k-points): 5 s on 4 vCPUs (AMD EPYC).", "Together these used 5.3 vCPU-hours."]}}